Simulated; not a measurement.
{"formula": "NiSe3O9", "space_group": "Cc", "property": "magnetic ground state among collinear orders", "method": {"name": "r²SCAN+U (U = 2.4 eV on Ni)", "program": "dft", "known_error": "On oxides and halides with a U in our tests, it told rightly whether a magnet has a net moment or is an antiferromagnet in 158 of 184, missed measured ordered moments by 0.3 μB on average, and gave an order to 10 of 11 that really have none."}, "notes": ["The moments are spins alone, and a site's is that within a sphere whose radius is about 0.4 of its atom's shortest bond.", "In our tests on oxides of divalent Mn or Ni, the gap in r²SCAN with a U was mostly too narrow, by up to 1.8 eV."], "caution": "Some of these results are doubtful; see the notes after them.", "structure": {"cell": {"a": 13.826, "b": 6.294, "c": 9.906, "beta": 120.07}, "sites": [["Ni", "4a", 0, 0.2352, 0], ["Se", "4a", 0.1048, 0.1112, 0.77], ["Se", "4a", 0.2433, 0.4972, 0.739], ["Se", "4a", 0.3961, 0.0584, 0.7139], ["O", "4a", 0.0001, 0.1622, 0.7991], ["O", "4a", 0.06, 0.0614, 0.5872], ["O", "4a", 0.1545, 0.3847, 0.7975], ["O", "4a", 0.1686, 0.3254, 0.1095], ["O", "4a", 0.2071, 0.0263, 0.3956], ["O", "4a", 0.2764, 0.3045, 0.656], ["O", "4a", 0.3433, 0.4073, 0.3995], ["O", "4a", 0.4487, 0.0337, 0.9029], ["O", "4a", 0.4868, 0.1997, 0.6913]], "relaxed_in": "r²SCAN+U (U = 2.4 eV on Ni)", "starting_structure": "a calculated one from the Alexandria database"}, "values": {"magnetic_order": "antiferromagnetic", "kind_of_order_is_decided_in_this_method": true, "net_moment_μB_per_formula_unit": 0.0, "site_moments_μB": {"Ni": [1.72, -1.72]}, "list_of_orders": [{"order": "spins opposed in none of the Ni–Ni pairs at 5.77 Å, all at 5.97 Å and half at 6.17 Å", "energy_meV_per_magnetic_atom": -2.4}, {"order": "spins opposed in all of the Ni–Ni pairs at 5.77 Å, all at 5.97 Å and none at 6.17 Å", "energy_meV_per_magnetic_atom": -2.0}, {"order": "the ground state's order (spins opposed in all of the Ni–Ni pairs at 5.77 Å, all at 5.97 Å and all at 6.17 Å)", "energy_meV_per_magnetic_atom": -2.0}, {"order": "spins opposed in half of the Ni–Ni pairs at 5.77 Å, half at 5.97 Å and none at 6.17 Å", "energy_meV_per_magnetic_atom": -1.4}, {"order": "parallel spins", "energy_meV_per_magnetic_atom": 0}]}, "ground_state": {"method": "r²SCAN+U", "program": "dft", "energy_above_hull_meV_per_atom": 59}, "notes_on_the_results": {"notes": ["By their coarse meshes of k-points, the list's energies can be several meV off.", "Spins are opposed in all of the Ni–Ni pairs at 5.77 Å and in all at 5.97 Å. The spins form alternating (001) layers, 4.3 Å apart.", "No state is clearly lower than this one, of those found from ten collinear starts. The list's distances and energies, per Ni, are from rougher runs with fewer k-points, on the structure relaxed from parallel spins. With the full k-points, and relaxed only where that promised a gain, this state lies 2.0 meV per Ni below parallel spins. The list leaves out further states, from −1.0 up."]}}